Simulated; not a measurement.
{"material": "amorphous SiO₂/largely crystalline HfO₂ with an oxide layer of 50% Ag and 50% Sr, at 10.9×10¹⁴ cations/cm²", "family": "thinner and thicker dipole layers between amorphous silica and largely crystalline hafnia", "design": {"dopant": "Ag", "codopant": "Sr", "share": 50, "cations": 12}, "added_cations_1e14_per_cm2": {"Ag": 5.44, "Sr": 5.44}, "method": "Learned potentials made this structure. NEP89 quenched the two films, and PET-MAD relaxed them, and then, with every mass set to 25 u, melted the middle of the stack at 5000 K, held it at 3200 K for 4.5 ps, cooled it to 1400 K in 9 ps and then to 100 K, and relaxed it. r²SCAN at 500 eV (PAW, Γ point, dipole correction) then relaxed it for up to 12 steps, towards 0.12 eV/Å. Atoms tagged 0 stayed where the potentials put them, and those tagged 2 moved as one body. The undoped stacks' and crystalline oxides' values were calculated beforehand in the DFT code, with the same PAW files. A threshold shift is the vacuum step of a blank, which is the same stack with a layer of HfO₂, less this stack's. The blank's layer has as many cations as this one. What HSE06 adds to the blank is taken from a blank with eight. No cell was tested for whether bonds still join the silica to the hafnia.", "check_against_measurements": "At this dose the method failed its check. With La, Al and Y, mean shifts from the blank were 0.37 V off, where predicting no shift gives 0.29, though the three came out in the measured order. From the stack with no layer, which wasn't the check's zero, they were 0.20 V off. The measured values were interpolated or scaled from other doses, and the other elements and quantities are unchecked at this one. No measured shift was compared for Ag. Measured with Sr alone, in other stacks: the most negative of five caps of unknown dose (Kirsch et al., Applied Physics Letters, 2008), whose shifts were 0.25 to 0.6 V in size (Sivasubramani et al., VLSI Symposium 2007).", "limits": "There is no silicon channel, gate metal or fixed charge, and the layer was put at the interface by hand. The potentials have no explicit long-range electrostatics. PET-MAD's energies favour large dipoles more than r²SCAN's do, so it probably exaggerates differences between layers. The slab's free faces can set its gap. The melt's height is fixed by an assumed volume for each oxide, which the added thickness mostly repeats.", "note": "This is one small glass. Its step scatters from glass to glass by 0.6 to 1.2 V, depending on the layer, so only the mean of many is a prediction. A state's shares are as the DFT code divides it among the atoms, and another division would give other shares.", "zero_of_the_shifts": "The blank only adds HfO₂ to HfO₂, which should shift nothing, yet its vacuum step lies 0.41 ± 0.05 V from that of the stack with no layer, for an unknown cause. So the zero of these shifts is unsure by about that much, and those from the blank were mostly more negative than the measured ones.", "threshold_shift_of_all_cells_V": {"mean": -1.502, "standard_error": 0.084, "cells": 121, "mean_from_the_stack_with_no_layer": -1.075}, "r2SCAN": {"vacuum_step_hafnia_less_silica_eV": -1.757, "slab_gap_eV": 2.248, "highest_filled_state_shares": {"Si": 0.03, "O": 0.86, "Hf": 0.0, "Ag": 0.1, "Sr": 0.01}, "lowest_empty_state_shares": {"Si": 0.01, "O": 0.42, "Hf": 0.09, "Ag": 0.46, "Sr": 0.02}, "threshold_shift_V": -0.214, "largest_force_left_eV_per_angstrom": 0.14, "dopants": {"Ag": {"effective_coordination_number": 2.74, "oxygen_bond_angstrom": 2.261, "share_of_its_oxygens_on_Si": 0.29, "share_of_its_oxygens_on_Hf": 0.79}, "Sr": {"effective_coordination_number": 4.49, "oxygen_bond_angstrom": 2.47, "share_of_its_oxygens_on_Si": 0.32, "share_of_its_oxygens_on_Hf": 0.72}}, "Si_O_Si_bridges": 45, "oxygens_on_one_Si": 7, "O_O_bonds": 0}, "structure_from_the_learned_potentials": {"cell_angstrom": [10.5, 10.5, 30.0], "elements": "Si O Si O O Si Si O Si O O O O Si O Si O O O O Si O Si O O Si Si Si O O O O Si O O Si O O O Si O O O Si O Si O O O O O O O Si Si O O O O O O O Si Si Si O Si O O Si O O O Hf O O O Hf Hf O Hf O O O O O O O O O O Hf O O O Hf O O O Hf O O O O O Hf O O O Hf O Hf O Hf Hf O Hf O O O O O Hf Hf O Hf Hf O O O Hf O Hf Hf O O Hf O O O Hf O Hf Hf O Ag Ag O Ag O Ag Sr O O Ag Sr O Sr O O Sr Sr Sr Ag O", "tags": "000011000110111111111010000111101010110101001101010011001110000000001100122111212212122122211111112122112221221221221211122211112212211221222111111111111111111111111", "positions_angstrom": [[4.75, 7.036, 8.71], [2.42, 5.132, 5.964], [0.911, 1.338, 6.229], [9.968, 1.146, 5.46], [8.135, 1.02, 12.494], [7.465, 5.752, 9.465], [4.015, 5.354, 6.341], [6.361, 6.863, 8.92], [9.177, 10.267, 5.893], [10.271, 8.422, 9.766], [4.428, 3.922, 11.485], [8.077, 5.046, 8.062], [9.46, 4.713, 12.349], [4.233, 0.834, 11.058], [6.517, 4.986, 10.572], [9.552, 9.614, 10.558], [10.305, 4.049, 9.88], [8.073, 9.238, 10.798], [4.452, 0.97, 9.453], [2.237, 8.592, 9.546], [1.263, 4.596, 9.446], [4.184, 5.686, 7.95], [3.129, 8.344, 10.866], [8.884, 2.545, 8.174], [4.571, 6.675, 5.553], [6.017, 2.934, 6.316], [1.333, 4.062, 6.557], [7.12, 1.83, 11.438], [2.636, 7.714, 12.213], [5.568, 5.551, 13.166], [3.848, 9.76, 11.29], [9.097, 10.41, 7.533], [9.616, 3.52, 11.254], [2.568, 8.235, 5.572], [3.038, 1.782, 11.632], [8.727, 3.839, 7.201], [10.322, 10.064, 11.985], [6.958, 1.187, 9.868], [7.56, 3.459, 6.112], [9.132, 6.319, 12.069], [10.188, 4.301, 6.564], [6.629, 3.179, 12.54], [1.618, 2.688, 5.723], [0.97, 7.788, 8.925], [1.179, 6.198, 9.16], [9.759, 0.982, 12.606], [4.386, 8.223, 7.649], [10.441, 2.335, 12.027], [6.209, 0.022, 7.568], [9.786, 0.6, 9.891], [0.701, 8.116, 7.391], [10.209, 9.089, 5.372], [8.223, 2.925, 10.79], [2.952, 3.42, 11.87], [6.171, 10.5, 5.938], [0.667, 1.459, 7.828], [8.63, 6.344, 10.456], [2.121, 4.202, 10.731], [4.317, 7.377, 10.232], [5.818, 1.536, 5.477], [7.659, 10.104, 5.363], [1.819, 3.884, 8.079], [4.148, 8.184, 6.027], [5.887, 1.155, 8.678], [1.2, 8.951, 6.086], [4.926, 4.071, 5.924], [9.696, 1.158, 8.419], [5.078, 9.391, 5.437], [6.603, 9.402, 18.555], [5.836, 4.491, 11.958], [1.77, 10.483, 6.098], [5.759, 2.565, 7.887], [4.391, 9.697, 17.004], [4.282, 2.429, 24.213], [0.282, 9.433, 22.625], [1.871, 10.257, 15.836], [4.128, 2.412, 16.97], [2.453, 8.693, 17.015], [6.948, 7.679, 23.11], [6.304, 6.384, 18.479], [4.285, 5.928, 24.212], [3.139, 0.68, 24.635], [9.288, 0.096, 19.916], [5.581, 7.678, 24.583], [7.192, 0.842, 21.033], [0.284, 5.931, 22.624], [5.533, 9.432, 22.626], [1.005, 2.989, 16.296], [0.33, 4.179, 24.58], [8.058, 2.429, 22.821], [8.061, 5.93, 22.82], [6.512, 6.884, 14.461], [7.248, 3.89, 21.095], [3.697, 7.502, 18.242], [1.797, 4.316, 20.894], [8.333, 5.887, 17.468], [9.321, 8.181, 20.099], [0.992, 0.821, 20.888], [8.389, 4.179, 24.632], [5.465, 7.873, 17.463], [5.53, 2.43, 22.626], [3.141, 7.68, 24.634], [1.225, 9.24, 18.466], [1.592, 7.746, 20.973], [0.279, 2.428, 22.622], [9.534, 2.428, 24.209], [3.138, 4.18, 24.637], [1.971, 7.398, 15.614], [5.58, 4.178, 24.582], [9.537, 9.428, 24.213], [6.803, 7.63, 20.984], [9.534, 5.928, 24.21], [0.332, 0.68, 24.582], [6.701, 5.691, 20.314], [1.697, 4.18, 23.109], [2.811, 9.43, 22.822], [5.214, 0.966, 17.704], [5.533, 5.929, 22.625], [4.382, 1.386, 19.548], [8.406, 5.418, 19.399], [8.165, 4.077, 16.646], [8.391, 0.681, 24.637], [4.284, 9.43, 24.211], [6.947, 0.679, 23.111], [5.106, 6.525, 15.941], [7.657, 9.355, 20.239], [0.54, 1.179, 15.874], [6.726, 2.186, 18.758], [2.808, 2.43, 22.824], [2.812, 5.928, 22.823], [8.341, 2.373, 17.635], [5.581, 0.681, 24.584], [1.697, 0.679, 23.108], [0.493, 9.318, 20.292], [7.574, 7.415, 16.244], [8.059, 9.43, 22.829], [1.699, 7.679, 23.108], [9.602, 2.76, 19.28], [8.39, 7.677, 24.636], [0.332, 7.681, 24.581], [6.947, 4.179, 23.108], [5.022, 4.392, 20.028], [5.737, 2.552, 20.487], [9.49, 1.76, 20.91], [2.479, 3.838, 13.362], [6.539, 10.304, 14.958], [6.401, 2.582, 14.599], [5.63, 1.007, 11.884], [8.578, 9.336, 16.763], [10.383, 7.087, 12.647], [3.372, 6.289, 13.845], [0.689, 5.236, 15.207], [10.189, 6.123, 17.293], [9.476, 0.826, 17.024], [3.326, 2.881, 15.048], [6.193, 8.537, 11.579], [7.858, 6.761, 12.996], [3.409, 6.193, 20.419], [5.882, 8.594, 13.973], [6.817, 1.379, 16.401], [0.027, 5.899, 20.186], [2.171, 2.502, 19.416], [1.113, 8.771, 13.66], [4.8, 4.511, 16.692], [10.214, 0.837, 14.146]]}, "structure_after_r2SCAN": {"cell_angstrom": [10.5, 10.5, 30.0], "elements": "Si O Si O O Si Si O Si O O O O Si O Si O O O O Si O Si O O Si Si Si O O O O Si O O Si O O O Si O O O Si O Si O O O O O O O Si Si O O O O O O O Si Si Si O Si O O Si O O O Hf O O O Hf Hf O Hf O O O O O O O O O O Hf O O O Hf O O O Hf O O O O O Hf O O O Hf O Hf O Hf Hf O Hf O O O O O Hf Hf O Hf Hf O O O Hf O Hf Hf O O Hf O O O Hf O Hf Hf O Ag Ag O Ag O Ag Sr O O Ag Sr O Sr O O Sr Sr Sr Ag O", "tags": "000011000110111111111010000111101010110101001101010011001110000000001100122111212212122122211111112122112221221221221211122211112212211221222111111111111111111111111", "positions_angstrom": [[4.75, 7.036, 8.71], [2.42, 5.132, 5.964], [0.911, 1.338, 6.229], [9.968, 1.146, 5.46], [8.228, 1.065, 12.514], [7.388, 5.663, 9.407], [4.015, 5.354, 6.341], [6.361, 6.863, 8.92], [9.177, 10.267, 5.893], [10.231, 8.391, 9.742], [4.399, 3.531, 11.241], [8.077, 5.046, 8.062], [9.562, 4.68, 12.323], [4.296, 0.684, 11.054], [6.382, 4.765, 10.314], [9.577, 9.592, 10.588], [10.282, 4.118, 9.82], [8.091, 9.309, 10.911], [4.474, 0.89, 9.452], [2.221, 8.621, 9.552], [1.271, 4.602, 9.43], [4.184, 5.686, 7.95], [3.119, 8.283, 10.851], [8.884, 2.545, 8.174], [4.571, 6.675, 5.553], [6.017, 2.934, 6.316], [1.333, 4.062, 6.557], [7.173, 1.782, 11.423], [2.533, 7.636, 12.146], [5.333, 5.429, 12.772], [3.994, 9.595, 11.27], [9.097, 10.41, 7.533], [9.669, 3.511, 11.196], [2.568, 8.235, 5.572], [2.982, 1.52, 11.588], [8.727, 3.839, 7.201], [10.398, 10.077, 11.986], [6.974, 1.204, 9.851], [7.56, 3.459, 6.112], [9.039, 6.225, 12.052], [10.188, 4.301, 6.564], [6.604, 3.126, 12.446], [1.618, 2.688, 5.723], [0.97, 7.788, 8.925], [1.236, 6.207, 9.176], [9.857, 1.016, 12.56], [4.386, 8.223, 7.649], [10.554, 2.328, 11.897], [6.209, 0.022, 7.568], [9.796, 0.569, 9.882], [0.701, 8.116, 7.391], [10.209, 9.089, 5.372], [8.275, 2.904, 10.787], [2.912, 3.163, 11.73], [6.171, 10.5, 5.938], [0.667, 1.459, 7.828], [8.42, 6.285, 10.497], [2.083, 4.102, 10.717], [4.244, 7.25, 10.213], [5.818, 1.536, 5.477], [7.659, 10.104, 5.363], [1.819, 3.884, 8.079], [4.148, 8.184, 6.027], [5.887, 1.155, 8.678], [1.2, 8.951, 6.086], [4.926, 4.071, 5.924], [9.696, 1.158, 8.419], [5.078, 9.391, 5.437], [6.163, 8.558, 18.301], [5.72, 4.284, 11.708], [1.77, 10.483, 6.098], [5.759, 2.565, 7.887], [4.013, 8.906, 16.75], [3.65, 1.474, 23.952], [-0.351, 8.478, 22.363], [1.548, 9.736, 15.878], [3.92, 1.622, 16.521], [2.049, 8.038, 16.922], [6.316, 6.724, 22.849], [5.781, 5.437, 18.125], [3.652, 4.972, 23.95], [2.506, -0.276, 24.373], [8.692, -0.827, 19.693], [4.948, 6.722, 24.321], [6.508, -0.127, 20.779], [-0.348, 4.976, 22.363], [4.9, 8.476, 22.365], [0.889, 2.407, 16.763], [-0.303, 3.224, 24.318], [7.426, 1.474, 22.56], [7.428, 4.974, 22.558], [6.194, 6.523, 14.257], [6.642, 2.968, 20.839], [3.239, 6.736, 18.069], [1.23, 3.386, 20.681], [7.901, 5.151, 17.234], [8.724, 7.23, 19.815], [0.404, -0.128, 20.67], [7.756, 3.224, 24.371], [5.004, 7.101, 17.253], [4.897, 1.475, 22.364], [2.508, 6.725, 24.372], [0.705, 8.459, 18.296], [0.98, 6.786, 20.714], [-0.354, 1.473, 22.36], [8.901, 1.473, 23.948], [2.505, 3.225, 24.376], [1.516, 6.858, 15.489], [4.947, 3.223, 24.321], [8.904, 8.473, 23.951], [6.184, 6.669, 20.695], [8.901, 4.973, 23.948], [-0.3, -0.275, 24.32], [6.13, 4.741, 19.991], [1.064, 3.224, 22.847], [2.178, 8.475, 22.561], [4.86, 0.181, 17.375], [4.9, 4.974, 22.364], [3.862, 0.54, 19.142], [7.838, 4.43, 19.086], [7.767, 3.359, 16.374], [7.758, -0.274, 24.376], [3.652, 8.474, 23.95], [6.314, -0.276, 22.85], [4.685, 6.003, 15.582], [7.078, 8.423, 20.03], [0.359, 0.757, 15.94], [6.302, 1.329, 18.56], [2.175, 1.475, 22.562], [2.179, 4.973, 22.561], [7.904, 1.682, 17.439], [4.948, -0.274, 24.322], [1.064, -0.277, 22.846], [-0.11, 8.373, 20.061], [7.169, 6.779, 16.142], [7.426, 8.474, 22.567], [1.066, 6.724, 22.847], [9.158, 1.913, 19.145], [7.757, 6.721, 24.375], [-0.301, 6.725, 24.319], [6.314, 3.224, 22.847], [4.464, 3.47, 19.684], [5.179, 1.606, 20.212], [8.949, 0.825, 20.679], [2.512, 3.591, 13.248], [6.292, 9.851, 14.642], [6.165, 2.25, 14.441], [5.678, 0.923, 11.89], [8.23, 8.723, 16.594], [10.179, 7.225, 12.39], [3.031, 5.931, 13.52], [0.618, 4.611, 15.384], [9.781, 5.331, 17.253], [9.16, 0.248, 16.8], [3.272, 2.416, 14.753], [6.314, 8.175, 11.387], [7.772, 6.464, 13.049], [2.838, 5.269, 20.18], [5.568, 8.207, 13.686], [6.546, 0.698, 16.193], [-0.541, 4.909, 19.928], [1.594, 1.629, 19.173], [0.998, 8.554, 13.621], [4.626, 3.855, 16.633], [10.354, 1.019, 14.099]]}, "run_times": ["melt and quench of 2 cells with the learned potential PET-MAD, 64 runs (165 atoms): 2,866 to 7,043 s each on 4 vCPUs (AMD EPYC, Intel Xeon).", "r²SCAN relaxation, 124 runs (165 atoms): 115 to 1,288 s each on 16 vCPUs (AMD EPYC, Intel Xeon).", "HSE06 single point, 4 runs (165 atoms): 513 to 999 s each on 16 vCPUs (AMD EPYC, Intel Xeon)."]}